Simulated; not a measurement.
{"formula": "Y2ZrSe5", "space_group": "Pnma", "property": "refractive index and optical absorption", "method": {"name": "r²SCAN by independent particles, moved to HSE06's gap, without excitons, local fields, phonons or spin–orbit coupling", "program": "dft", "known_error": "In our tests on 54 crystals with direct gaps over 1.2 eV, it missed the refractive index measured below the gap by 3% on average, while Abbe numbers were about a quarter too high, and absorption near the edge was often only half the measured."}, "notes": ["The onsets share the error of HSE06's gap. In our tests on 150 semiconductors to which it gave 1 to 4 eV, HSE06 missed the measured gap by 0.3 eV on average, and was up to about 1 eV too narrow in ionic ones.", "The remaining notes are on the crystal's structure and ground state.", "The gap in r²SCAN is typically 20 to 30% too narrow, by our tests."], "caution": "Some of these results are doubtful; see the notes after them.", "structure": {"cell": {"a": 12.2, "b": 8.078, "c": 7.62}, "sites": [["Y", "8d", 0.1802, 0.0042, 0.0191], ["Zr", "4c", 0.4952, 0.25, 0.0792], ["Se", "4c", 0.2081, 0.25, 0.3076], ["Se", "4c", 0.3206, 0.25, 0.8284], ["Se", "4c", 0.4972, 0.25, 0.4495], ["Se", "8d", 0.096, 0.0372, 0.6597]], "relaxed_in": "r²SCAN", "starting_structure": "a guess, made by putting other elements into another crystal's structure, and relaxing or resizing it with learned potentials"}, "values": {"refractive_index_at_long_wavelengths": 3.02, "electronic_permittivity": 9.11, "refractive_index_at_589_nm": 3.48, "refractive_index_at_589_nm_by_polarisation": {"along a": 3.43, "along b": 3.58, "along c": 3.41}, "birefringence_at_long_wavelengths": 0.068, "birefringence_at_589_nm": 0.168, "abbe_number": null, "onset_of_direct_absorption_at_1_per_μm_eV": 2.03, "onset_above_band_gap_eV": 0.4, "onset_of_direct_absorption_at_10_per_μm_eV": 2.5, "direct_absorption_at_589_nm_per_μm": 1.3, "efficiency_of_an_ideal_solar_cell_0.5_μm_thick_by_direct_absorption_percent": 18.5}, "ground_state": {"method": "r²SCAN", "program": "dft", "energy_above_hull_meV_per_atom": 42, "magnetic_order": "none"}, "notes_on_the_results": {"notes": ["Every transition is moved up by 0.38 eV, which makes the least direct gap 1.63 eV, as in HSE06. That is also its band gap.", "The transition across r²SCAN's least direct gap, at Γ, is weak: its Kane energy 2|p|²/m is 0.11 eV, as a mean over polarisations (0.00 along a, 0.00 along b and 0.34 along c). The first transition at that point whose mean Kane energy is 1 eV or more lies 0.92 eV higher.", "Direct absorption that is under 1 per μm, but can still matter in a thick piece, begins at the least direct gap of 1.63 eV.", "Some polarisation reaches 1 per μm at 1.98 eV, and at 2.07 eV all of them do, a spread of 0.10 eV. By axis, it is first reached at 2.07 eV along a, 1.98 eV along b and 2.07 eV along c.", "Up to 9 eV, the mean ε₂, smoothed by 0.1 eV, has a peak of 14 at 4.7 eV.", "Light of 589 nm lies above the direct gap, so the index there is the real part of a complex one, which we haven't tested and which can change fast with the wavelength. The mean index rises by 0.3848 from 656 to 486 nm, for an Abbe number of 6.4, which doesn't count, since the crystal absorbs at or near those wavelengths.", "Sunlight (AM1.5G) offers 24.7 mA/cm² above the band gap of 1.63 eV, of which a film 500 nm thick on a mirror, with no reflection at its front, absorbs 15.3. With only the radiative loss of a perfect absorber with that gap, a film's efficiency would be 18.5%.", "Spin–orbit coupling, which is left out, narrows the band gap by 0.08 eV, and may move the onsets by as much."]}, "run_times": {"this_property": ["HSE06 single point with band energies (32 atoms, 18 k-points, bands at 3 k-points): 2.1 min on 32 vCPUs (Intel Xeon).", "r²SCAN single point with independent-particle optics (32 atoms, 24 k-points, 12-point k-mesh for the optics, 426 bands, k·p interpolation between the k-points): 8.5 min on 4 vCPUs (Intel Xeon).", "r²SCAN single point with independent-particle optics (32 atoms, 24 k-points, 1 k-point for the optics, 107 empty bands): 2.5 min on 4 vCPUs (Intel Xeon).", "Together these used 1.9 vCPU-hours."]}}